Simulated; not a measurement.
{"formula": "NpH2Br", "space_group": "R-3m", "property": "Bader charges", "method": {"name": "r²SCAN+rVV10, with Bader's analysis of the density", "program": "our DFT code", "known_error": "In our tests on over 100 crystals, our DFT code's and VASP's mean charges of an element differed by 0.01 e in the median, and by about 0.3 e at most, in perchlorates, where our DFT code's match a calculation with all the electrons."}, "notes": ["A Bader charge is not an oxidation state: in a salt it's usually smaller, and in an alloy it also counts how the atoms share the space.", "Our own script averages the atoms' charges, and gives any maximum of the density on a bond between two like atoms of a non-metal or metalloid to those atoms.", "The values leave out spin–orbit coupling.", "The remaining notes are on the crystal's structure and ground state.", "A partly filled 5f shell has several states in r²SCAN, and a calculation can end in one that is up to 0.1 eV per atom above the lowest, with another gap and another ranking of the magnetic orders.", "The ground state's moments on neptunium are the spins alone, without the orbital moments that spin–orbit coupling brings. The real moments on neptunium, and their order, may be quite different, or they may vanish.", "r²SCAN puts the filled 5f levels of neptunium too high and the empty ones too low, so the real gap may be much wider than r²SCAN's.", "With spin–orbit coupling a gap in r²SCAN+rVV10 is usually too narrow, so it needn't be nearer the real one than the gap without.", "r²SCAN+rVV10 can choose the wrong magnetic order, or give one to a crystal that really has none."], "caution": "The crystal's structure or ground state is in some doubt; see the notes after the results.", "structure": {"cell": {"a": 3.871, "c": 31.203}, "sites": [["Np", "6c", 0, 0, 0.114], ["H", "6c", 0, 0, 0.1878], ["H", "6c", 0, 0, 0.4541], ["Br", "6c", 0, 0, 0.2833]], "relaxed_in": "r²SCAN+rVV10", "starting_structure": "a calculated one, made by putting other elements into a structure from the Materials Project or the Crystallography Open Database and relaxing it with the learned potential PET-OMat"}, "values": {"mean_charges_e": {"Np": 1.84, "H": -0.6, "Br": -0.63}, "mean_basin_volumes_Å3": {"Np": 19.6, "H": 7.4, "Br": 33.1}}, "ground_state": {"method": "r²SCAN+rVV10", "program": "our DFT code", "energy_above_hull_meV_per_atom": 4, "magnetic_order": "antiferromagnetic"}, "notes_on_the_results": {"notes": ["The remaining notes are on the crystal's structure and ground state.", "A distortion to a lower symmetry strains the crystal by up to 0.3% and shifts atoms by up to 0.06 Å, which is averaged out in the structure that is given."]}, "run_times": {"this_property": ["Our DFT code, r²SCAN+rVV10 single point with Bader charges (8 atoms, 300 k-points, spin-polarised): 43 s on 16 vCPUs (Intel Xeon)."]}}